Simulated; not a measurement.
{"formula": "YbAgBi", "space_group": "P6_3mc", "property": "orbital make-up of the electronic states", "method": {"name": "r²SCAN+rVV10, with Löwdin's projections of the states", "program": "our DFT code", "known_error": "In our tests on 61 crystals, our DFT code and VASP agreed within 0.05 eV on a centre and 1 point on a share nine times in ten, but another choice of orbitals often changes a share by 10 to 60% of itself, and typically moves a centre by 0.1 eV, or by 0.3 for an early metal's d and 0.7 for a metal's p."}, "notes": ["Our DFT code projects the states on free atoms' orbitals, made orthogonal by Löwdin's method, and our own script averages over energy, so counts and shares are approximate.", "A shell's centre is the mean energy of the middle 80% of its filled states, over all its element's atoms, and its marks are the means around their 10% and 90% points. Its count includes its share of the bonds, so a formally empty shell has one too.", "Energies are from the Fermi level, and states are counted down to −12 eV, or −17 for Yb 5d, Bi 6s and Bi 6p. A shell may have gaps between its marks, so its centre is a mean and needn't be a level. Weight in a distant band can pull a mark far out, and the centre too.", "Densities of states are of both spins, and are converged to about 5%, except beside narrow peaks and in dips. Those at the Fermi level are averaged over about 0.1 eV, so beside a steep edge they take in its tail.", "The rest of the states lies in shells that aren't named, such as most elements' outer s, or in no orbital, as between the atoms. Most metals' empty p shells aren't projected on, so their neighbours' counts and shares take in part of that weight.", "The d shell of Yb is wide enough to take in part of the neighbours' states, so its weight in the filled states and at the Fermi level can be too high.", "These states are calculated without spin–orbit coupling, which would split Bi 6p and Yb 4f.", "The remaining notes are on the crystal's structure and ground state.", "r²SCAN binds trivalent Yb too weakly, by about 0.6 eV for each Yb atom beyond its usual error, and divalent YbCl₂ by 0.4, in our tests against measurement."], "caution": "The crystal's structure or ground state is in some doubt; see the notes after the results.", "values": {"filled_shells": {"Yb 5d": {"electrons_per_atom": 1.8, "centre_eV": null, "lower_mark_eV": null, "upper_mark_eV": -1.2}, "Yb 4f": {"electrons_per_atom": 13.9, "centre_eV": -0.35, "lower_mark_eV": -0.4, "upper_mark_eV": -0.3}, "Ag 4d": {"electrons_per_atom": 9.8, "centre_eV": -5.77, "lower_mark_eV": -6.2, "upper_mark_eV": -4.8}, "Bi 6s": {"electrons_per_atom": 1.5, "centre_eV": -11.89, "lower_mark_eV": -12.2, "upper_mark_eV": -8.4}, "Bi 6p": {"electrons_per_atom": 3.8, "centre_eV": -3.29, "lower_mark_eV": -6.1, "upper_mark_eV": -1.6}}, "states_at_the_fermi_level_per_eV_per_atom": 0.18, "mean_states_per_eV_per_atom_in_ranges_from_the_fermi_level": {"−1.5 to 0 eV": 3.2, "−0.3 to 0 eV": 2.2, "0 to 0.3 eV": 0.18, "0 to 1.5 eV": 0.47}, "shares_at_the_fermi_level_percent": {"Yb 4f": 40, "Yb 5d": 29, "Bi 6p": 16, "Ag 4d": 4, "Bi 6s": 1, "the rest": 10}, "states_at_the_fermi_level_per_eV_per_atom_of_its_element": {"Yb 5d": 0.15, "Yb 4f": 0.21, "Ag 4d": 0.019, "Bi 6s": 0.005, "Bi 6p": 0.087}}, "structure": {"cell": {"a": 4.817, "c": 7.593}, "sites": [["Yb", "2a", 0, 0, 0], ["Ag", "2b", "1/3", "2/3", 0.1827], ["Bi", "2b", "1/3", "2/3", 0.7793]], "relaxed_in": "r²SCAN+rVV10", "starting_structure": "a calculated one from the Materials Project"}, "ground_state": {"method": "r²SCAN+rVV10", "program": "our DFT code", "energy_above_hull_meV_per_atom": 16, "magnetic_order": "none"}, "notes_on_the_results": {"notes": ["Part of Yb 5d lies far down, among the s bands, which pull its lower mark down to −11.8 eV, and can pull its centre too, which comes out at −4.25 eV, so neither is given as a value.", "Within 1.5 eV of the Fermi level the density of states, per eV and atom and averaged over about 0.1 eV, is highest (23.18) at −0.35 eV. It stays above half of that from −0.42 to −0.28 eV. Within 1.5 eV of the Fermi level it is lowest (0.021) at −0.70 eV.", "The remaining notes are on the crystal's structure and ground state.", "Learned potentials relaxed some other structures of this formula and put them higher, and DFT didn't calculate them, so one may still be lower.", "r²SCAN puts ytterbium's filled 4f states too high, which often closes a gap. In that functional the crystal's electrons nearly fill whole bands, so the real one may well be a semiconductor.", "Spin–orbit coupling takes the ground state's density of states at the Fermi level from 0.18 to 1.06 per eV per atom. So large a change may come from a sharp peak, and is then unreliable."]}, "run_times": {"this_property": ["Our DFT code, r²SCAN+rVV10 single point with density of states (6 atoms, 405 k-points, 2,304-point k-mesh for the density of states): 21 s on 16 vCPUs (AMD EPYC)."]}}